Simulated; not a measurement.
{"material": "amorphous SiO₂/largely crystalline HfO₂ with an oxide layer of Pm, at 3.6×10¹⁴ cations/cm²", "family": "thinner and thicker dipole layers between amorphous silica and largely crystalline hafnia", "design": {"dopant": "Pm", "codopant": null, "share": 50, "cations": 4}, "added_cations_1e14_per_cm2": {"Pm": 3.63}, "method": "Learned potentials made this structure. NEP89 quenched the two films, and PET-MAD relaxed them, and then, with every mass set to 25 u, melted the middle of the stack at 5000 K, held it at 3200 K for 4.5 ps, cooled it to 1400 K in 9 ps and then to 100 K, and relaxed it. r²SCAN in our DFT code at 500 eV (PAW, Γ point, dipole correction) then relaxed it for up to 12 steps, towards 0.12 eV/Å. Atoms tagged 0 stayed where the potentials put them, and those tagged 2 moved as one body. The undoped stacks' and crystalline oxides' values were calculated beforehand in our DFT code, with the same PAW files. A threshold shift is the vacuum step of a blank, which is the same stack with a layer of HfO₂, less this stack's. The learned potential is poor for open 4f shells, so it melted La in place of Pm, and only the DFT relaxation tells the two apart. There Pm is trivalent, with its 4f electrons held in the core, so their levels are left out of the gap. The blank's layer has as many cations as this one. What HSE06 adds to the blank is taken from a blank with eight. No cell was tested for whether bonds still join the silica to the hafnia.", "check_against_measurements": "At this dose the method failed its check. With La, Al and Y, mean shifts from the blank were 0.165 V off, where predicting no shift gives 0.166, though the three came out in the measured order. From the stack with no layer, which wasn't the check's zero, they were 0.05 V off. The measured values were interpolated or scaled from other doses, and the other elements and quantities are unchecked at this one. No measured shift was compared for Pm.", "limits": "There is no silicon channel, gate metal or fixed charge, and the layer was put at the interface by hand. The potentials have no explicit long-range electrostatics. PET-MAD's energies favour large dipoles more than r²SCAN's do, so it probably exaggerates differences between layers. The slab's free faces can set its gap. The melt's height is fixed by an assumed volume for each oxide, which the added thickness mostly repeats.", "note": "This is one small glass. Its step scatters from glass to glass by 0.6 to 1.2 V, depending on the layer, so only the mean of many is a prediction. A state's shares are as our DFT code divides it among the atoms, and another division would give other shares.", "caution": "Some of these results are doubtful; see the notes after them.", "zero_of_the_shifts": "The blank only adds HfO₂ to HfO₂, which should shift nothing, yet its vacuum step lies 0.21 ± 0.05 V from that of the stack with no layer, for an unknown cause. So the zero of these shifts is unsure by about that much, and those from the blank were mostly more negative than the measured ones.", "threshold_shift_of_all_cells_V": {"mean": -0.421, "standard_error": 0.082, "cells": 128, "mean_from_the_stack_with_no_layer": -0.207}, "r2SCAN": {"vacuum_step_hafnia_less_silica_eV": -1.298, "slab_gap_eV": 4.158, "highest_filled_state_shares": {"O": 0.94, "Si": 0.02, "Hf": 0.03, "Pm": 0.01}, "lowest_empty_state_shares": {"O": 0.41, "Si": 0.0, "Hf": 0.58, "Pm": 0.01}, "threshold_shift_V": -0.099, "largest_force_left_eV_per_angstrom": 0.12, "dopants": {"Pm": {"effective_coordination_number": 5.86, "oxygen_bond_angstrom": 2.407, "share_of_its_oxygens_on_Si": 0.4, "share_of_its_oxygens_on_Hf": 0.6}}, "Si_O_Si_bridges": 44, "oxygens_on_one_Si": 8, "O_O_bonds": 0}, "structure_from_the_learned_potentials": {"cell_angstrom": [10.5, 10.5, 28.0], "elements": "O Si Si Si O O O Si O O O Si Si O Si O Si Si Si O Si O O Si O O O Si Si O O O O O Si O O Si O O Si O O O O Si O O Si O O O O Si O Si O O O Si Si O O Si O O O O O O O O O O O O O O O Hf O O O Hf O O O Hf O O Hf O Hf O O O O Hf O O O Hf O O Hf O O Hf Hf Hf O O O Hf O Hf O O O O O Hf Hf Hf Hf O O O Hf Hf O O Hf O O O Hf Hf Hf O Hf O O O O Pm O O O Pm O Pm O Pm", "tags": "0011110000011011100100011010011000111010011111001101010011111000110111101221211111121212122121112112222112212112212122121212211112221222112122211111111111", "positions_angstrom": [[3.377, 3.662, 5.984], [4.443, 4.417, 6.967], [7.126, 6.48, 9.165], [2.855, 10.07, 12.363], [7.458, 6.83, 12.33], [1.806, 6.25, 11.684], [4.053, 10.207, 8.432], [3.452, 9.07, 7.429], [10.32, 10.194, 5.797], [0.429, 7.787, 7.08], [9.6, 4.135, 7.295], [3.968, 7.811, 13.854], [4.633, 0.396, 9.826], [0.727, 4.237, 5.34], [4.95, 4.22, 13.846], [4.541, 2.035, 9.987], [0.986, 7.646, 11.39], [1.226, 7.245, 8.429], [0.24, 4.218, 8.414], [2.558, 7.464, 14.551], [5.361, 7.169, 6.912], [0.87, 9.965, 8.252], [9.397, 2.346, 5.306], [8.426, 7.801, 11.463], [0.646, 1.259, 10.204], [4.699, 8.564, 6.525], [8.8, 3.127, 14.286], [9.644, 3.925, 5.708], [10.428, 0.563, 8.927], [1.643, 8.954, 12.072], [8.949, 0.118, 9.587], [4.219, 6.012, 6.845], [7.773, 5.666, 7.939], [6.551, 6.678, 5.92], [0.726, 2.768, 10.81], [6.113, 4.476, 12.744], [10.282, 3.696, 9.851], [0.819, 9.331, 6.752], [4.88, 2.642, 14.206], [2.749, 7.837, 8.267], [1.814, 3.294, 6.186], [8.252, 7.417, 9.883], [2.291, 0.843, 13.182], [3.94, 9.328, 13.28], [5.125, 5.158, 15.099], [3.289, 5.615, 12.025], [6.019, 4.172, 6.575], [0.948, 5.666, 8.525], [7.708, 0.154, 10.699], [6.216, 10.499, 9.976], [9.992, 1.498, 7.674], [0.451, 3.761, 16.717], [1.41, 1.772, 5.776], [3.745, 3.46, 9.958], [2.364, 9.515, 6.301], [7.235, 5.285, 6.43], [4.197, 6.836, 12.525], [2.256, 3.182, 10.54], [0.707, 7.838, 9.832], [9.659, 3.994, 13.197], [7.205, 5.279, 11.869], [4.112, 3.984, 8.492], [5.928, 7.349, 8.44], [10.37, 1.303, 6.092], [6.714, 5.396, 10.314], [0.287, 3.056, 12.355], [1.483, 3.366, 7.784], [7.648, 1.326, 11.786], [7.966, 9.318, 11.656], [8.626, 4.534, 12.041], [4.036, 4.824, 10.825], [8.346, 4.826, 5.313], [0.102, 1.148, 17.05], [3.492, 5.204, 20.876], [10.491, 10.453, 20.873], [8.788, 1.282, 18.994], [6.99, 7.731, 20.686], [7.125, 1.251, 17.017], [1.773, 3.786, 18.921], [5.212, 5.201, 17.076], [3.351, 3.88, 16.805], [6.803, 6.592, 16.925], [6.469, 9.119, 17.381], [10.492, 3.73, 22.262], [1.817, 1.243, 19.01], [8.74, 2.436, 22.633], [3.68, 9.341, 17.423], [1.741, 1.067, 21.156], [8.532, 7.192, 15.094], [5.24, 7.689, 22.642], [3.492, 3.729, 22.259], [0.259, 6.462, 16.89], [5.243, 1.066, 21.156], [3.288, 1.268, 16.758], [8.353, 9.974, 15.327], [8.809, 3.747, 18.376], [3.49, 2.478, 20.673], [8.876, 0.062, 17.185], [5.162, 1.278, 18.859], [1.745, 4.876, 22.693], [3.491, 10.451, 20.87], [8.741, 6.322, 21.173], [1.74, 2.436, 22.627], [8.811, 6.544, 19.024], [5.215, 0.192, 16.964], [8.742, 10.133, 22.69], [10.492, 5.206, 20.88], [7.163, 7.636, 18.616], [10.49, 8.986, 22.268], [3.385, 7.74, 18.603], [5.736, 10.373, 15.137], [5.241, 2.435, 22.628], [10.484, 2.481, 20.675], [1.783, 5.12, 17.419], [5.242, 4.875, 22.692], [10.499, 7.784, 18.46], [10.482, 7.733, 20.687], [8.738, 7.69, 22.648], [1.703, 6.487, 19.044], [6.99, 2.479, 20.674], [6.76, 3.864, 16.779], [8.741, 1.069, 21.158], [10.493, 2.666, 18.484], [5.243, 6.318, 21.17], [6.993, 3.728, 22.261], [1.664, 8.974, 18.924], [5.245, 6.81, 19.022], [0.308, 9.135, 16.773], [6.976, 8.365, 15.474], [3.491, 8.984, 22.265], [6.993, 5.204, 20.878], [1.742, 10.131, 22.687], [1.796, 10.381, 17.514], [5.24, 10.131, 22.688], [1.738, 7.69, 22.64], [8.743, 4.877, 22.694], [7.039, 2.724, 18.448], [3.513, 2.652, 18.512], [6.991, 8.984, 22.268], [3.436, 6.399, 17.15], [1.741, 6.319, 21.17], [6.992, 10.451, 20.873], [3.489, 7.729, 20.685], [8.8, 8.987, 18.436], [10.379, 5.158, 14.064], [7.125, 1.419, 14.016], [9.97, 7.571, 12.045], [5.17, 3.873, 18.715], [5.341, 7.73, 14.679], [8.793, 4.934, 16.163], [3.608, 10.357, 10.958], [0.26, 7.594, 14.705], [3.368, 4.481, 13.253], [2.532, 2.481, 14.684]]}, "structure_after_r2SCAN": {"cell_angstrom": [10.5, 10.5, 28.0], "elements": "O Si Si Si O O O Si O O O Si Si O Si O Si Si Si O Si O O Si O O O Si Si O O O O O Si O O Si O O Si O O O O Si O O Si O O O O Si O Si O O O Si Si O O Si O O O O O O O O O O O O O O O Hf O O O Hf O O O Hf O O Hf O Hf O O O O Hf O O O Hf O O Hf O O Hf Hf Hf O O O Hf O Hf O O O O O Hf Hf Hf Hf O O O Hf Hf O O Hf O O O Hf Hf Hf O Hf O O O O Pm O O O Pm O Pm O Pm", "tags": "0011110000011011100100011010011000111010011111001101010011111000110111101221211111121212122121112112222112212112212122121212211112221222112122211111111111", "positions_angstrom": [[3.377, 3.662, 5.984], [4.443, 4.417, 6.967], [7.138, 6.491, 9.15], [2.942, 9.933, 12.414], [7.502, 6.758, 12.309], [1.89, 6.16, 11.681], [4.053, 10.207, 8.432], [3.452, 9.07, 7.429], [10.32, 10.194, 5.797], [0.429, 7.787, 7.08], [9.6, 4.135, 7.295], [4.106, 7.622, 13.861], [4.664, 0.321, 9.848], [0.727, 4.237, 5.34], [5.138, 3.998, 13.693], [4.559, 1.96, 9.98], [1.058, 7.552, 11.384], [1.226, 7.245, 8.429], [0.24, 4.218, 8.414], [2.733, 7.156, 14.542], [5.361, 7.169, 6.912], [0.87, 9.965, 8.252], [9.397, 2.346, 5.306], [8.49, 7.738, 11.454], [0.674, 1.212, 10.197], [4.699, 8.564, 6.525], [8.916, 3.128, 14.181], [9.644, 3.925, 5.708], [10.428, 0.563, 8.927], [1.712, 8.816, 12.151], [8.967, 0.072, 9.566], [4.219, 6.012, 6.845], [7.773, 5.666, 7.939], [6.551, 6.678, 5.92], [0.778, 2.722, 10.762], [6.23, 4.26, 12.532], [10.306, 3.651, 9.836], [0.819, 9.331, 6.752], [5.084, 2.426, 14.05], [2.749, 7.837, 8.267], [1.814, 3.294, 6.186], [8.293, 7.393, 9.869], [2.38, 0.713, 13.195], [3.978, 9.166, 13.368], [5.497, 4.956, 14.882], [3.377, 5.508, 12.038], [6.019, 4.172, 6.575], [0.948, 5.666, 8.525], [7.754, 0.089, 10.695], [6.249, 10.434, 10.0], [9.992, 1.498, 7.674], [0.983, 3.458, 16.273], [1.41, 1.772, 5.776], [3.791, 3.395, 9.938], [2.364, 9.515, 6.301], [7.235, 5.285, 6.43], [4.325, 6.72, 12.482], [2.294, 3.135, 10.484], [0.757, 7.828, 9.85], [9.779, 3.963, 13.079], [7.291, 5.204, 11.785], [4.112, 3.984, 8.492], [5.928, 7.349, 8.44], [10.37, 1.303, 6.092], [6.746, 5.382, 10.266], [0.369, 2.977, 12.304], [1.483, 3.366, 7.784], [7.761, 1.283, 11.752], [8.035, 9.256, 11.66], [8.754, 4.534, 11.931], [4.099, 4.73, 10.824], [8.346, 4.826, 5.313], [0.52, 0.888, 16.688], [3.911, 4.921, 20.535], [10.91, 10.17, 20.532], [9.205, 1.029, 18.638], [7.409, 7.448, 20.344], [7.521, 1.032, 16.658], [2.162, 3.546, 18.581], [5.633, 4.969, 16.842], [3.775, 3.638, 16.526], [7.209, 6.336, 16.649], [6.866, 8.9, 17.064], [10.911, 3.447, 21.92], [2.222, 0.973, 18.67], [9.159, 2.153, 22.292], [4.096, 9.105, 17.135], [2.16, 0.784, 20.814], [8.816, 6.985, 14.892], [5.659, 7.406, 22.3], [3.911, 3.446, 21.917], [0.6, 6.196, 16.594], [5.662, 0.783, 20.814], [3.667, 1.029, 16.444], [8.732, 9.757, 14.994], [9.284, 3.492, 18.007], [3.909, 2.194, 20.331], [9.284, -0.201, 16.834], [5.579, 1.008, 18.527], [2.164, 4.593, 22.351], [3.91, 10.168, 20.528], [9.16, 6.039, 20.832], [2.159, 2.153, 22.285], [9.213, 6.285, 18.687], [5.59, -0.044, 16.646], [9.16, 9.85, 22.348], [10.911, 4.923, 20.539], [7.575, 7.405, 18.283], [10.909, 8.703, 21.927], [3.788, 7.487, 18.28], [6.129, 10.142, 14.822], [5.66, 2.152, 22.286], [10.903, 2.198, 20.333], [2.188, 4.897, 17.078], [5.661, 4.592, 22.35], [10.886, 7.529, 18.147], [10.901, 7.45, 20.345], [9.158, 7.407, 22.306], [2.101, 6.234, 18.712], [7.409, 2.196, 20.332], [7.181, 3.652, 16.516], [9.16, 0.786, 20.817], [10.936, 2.397, 18.118], [5.662, 6.035, 20.828], [7.412, 3.445, 21.92], [2.061, 8.717, 18.58], [5.653, 6.544, 18.695], [0.666, 8.88, 16.45], [7.268, 8.176, 15.137], [3.91, 8.701, 21.923], [7.412, 4.921, 20.536], [2.161, 9.848, 22.345], [2.202, 10.113, 17.174], [5.659, 9.848, 22.346], [2.158, 7.407, 22.298], [9.162, 4.594, 22.352], [7.476, 2.47, 18.116], [3.926, 2.404, 18.198], [7.41, 8.701, 21.926], [3.842, 6.136, 16.868], [2.16, 6.036, 20.828], [7.411, 10.168, 20.532], [3.908, 7.446, 20.343], [9.201, 8.74, 18.111], [10.548, 5.102, 13.917], [7.367, 1.361, 13.944], [10.034, 7.477, 12.028], [5.582, 3.597, 18.44], [5.482, 7.542, 14.676], [9.153, 4.792, 15.955], [3.698, 10.222, 11.006], [0.476, 7.426, 14.507], [3.512, 4.331, 13.243], [2.717, 2.352, 14.655]]}, "notes_on_the_results": {"known_limit": "Where our DFT code holds a lanthanide's 4f shell in the core, it uses pslibrary's PAW files with an added f projector. That projector was set by agreement with VASP, so a repeat in VASP isn't wholly independent. "}, "run_times": ["melt and quench of 2 cells with the learned potential PET-MAD, 64 runs (154 atoms): 2,827 to 5,290 s each on 4 vCPUs (AMD EPYC).", "r²SCAN relaxation in our DFT code, 128 runs (154 atoms): 116 to 854 s each on 16 vCPUs (AMD EPYC, Intel Xeon).", "HSE06 single point in our DFT code, 4 runs (154 atoms): 492 to 603 s each on 16 vCPUs (AMD EPYC)."]}